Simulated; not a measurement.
{"formula": "LaYMg2", "space_group": "P4/mmm", "property": "electric field gradients and quadrupole couplings", "method": {"name": "r²SCAN", "program": "dft", "known_error": "In our tests on 74 crystals, none a known magnet or with a U, 83 quadrupole couplings lay typically 10% from the measured ones, but small ones can be far off, and in four salts with nearly degenerate d orbitals Fe's Mössbauer splittings were mostly 1.6 to 3 times too large."}, "notes": ["The gradients are for atoms at rest. Vzz is the tensor's principal value of largest size. A coupling is the size of eQVzz/h, for the isotope's tabulated quadrupole moment Q (Stone, IAEA, INDC(NDS)-0833, 2021).", "The gradients are those of the magnetic state, whose order, uneven filling of the orbitals or slight distortion can give a site a gradient or an asymmetry that the structure's symmetry forbids. Where it makes a site's atoms differ, the largest is given. An NQR line leaves out the hyperfine field of that order, which would split it."], "caution": "Some of these results are doubtful; see the notes after them.", "structure": {"cell": {"a": 3.853, "c": 7.962}, "sites": [["La", "1a", 0, 0, 0], ["Y", "1b", 0, 0, 0.5], ["Mg", "2h", 0.5, 0.5, 0.2682]], "relaxed_in": "r²SCAN", "starting_structure": "a calculated one from the Alexandria database"}, "values": {"sites": {"La": {"Vzz_1e21_V_per_m2": -5.55, "asymmetry": 0.0, "Vzz_axis": "along c", "isotope": "139La", "quadrupole_coupling_size_MHz": 27.6, "highest_NQR_line_MHz": 5.92}, "Y": {"Vzz_1e21_V_per_m2": 1.5, "asymmetry": 0.0}, "Mg": {"Vzz_1e21_V_per_m2": -0.05, "asymmetry": 0.0, "isotope": "25Mg", "quadrupole_coupling_size_MHz": 0.255, "highest_NQR_line_MHz": 0.077}}}, "ground_state": {"method": "r²SCAN", "program": "dft", "energy_above_hull_meV_per_atom": 11, "magnetic_order": "ferrimagnetic", "kind_of_order_is_decided_in_this_method": false}, "notes_on_the_results": {"notes": ["At Y and Mg, a coarser mesh of k-points may change the gradient by up to a quarter, or by 0.04 × 10²¹ V/m² where it is small.", "The remaining notes are on the crystal's structure and ground state.", "Another structure of this formula, one from the Materials Project in space group Fm-3m, lies 8 meV per atom below the crystal.", "The magnetic order is undecided, since the lowest states are too close to rank with confidence. DFT often gives a metal weak moments that the real one lacks, so this one's may not be real."]}, "run_times": {"this_property": ["r²SCAN single point with electric field gradients, 2 runs (4 atoms, spin-polarised): 31 s (3,150 k-points) and 45 s (8,712 k-points) on 16 vCPUs (AMD EPYC)."]}}